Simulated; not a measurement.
{"step": "SiH2I2* → SiH2I* + I*", "covered_by": "CH3*, 12 in the cell, or 7.8 a nm²", "face": "NbSi₂(10-12)", "about": "Part of a network of reactions for the thermal atomic layer deposition of NbSi2 on itself. The slab was cut from the crystal at rev-vdW-DF2's lattice (a = 4.810, c = 6.607 Å), and is 7.6 Å thick, with its lowest 52% of atoms held and Si outermost. In rev-vdW-DF2 it had the lowest surface energy, by only 1 to 3%, of 24 endings of 6 low-index faces that aren't polar, each in its smallest cell, at chemical potentials midway between those of the film's equilibria with its two neighbouring solids. In rev-vdW-DF2's tests of this slab with Cl, CO and an adatom, a finer k-mesh than the energies' moved an energy of adsorption by up to 0.006 eV (0.5%), a wider cell (where the site was the same) by 0.01 eV (1.0%), and more held layers by 0.03 eV (2.5%), where the percentages are of those energies' mean size.", "method": "Plane-wave PAW DFT in our DFT code. rev-vdW-DF2 made the structures and vibrations, from starts that learned potentials proposed, and r²SCAN+rVV10, optB88-vdW and RPBE are single points on those structures. optB88-vdW is close kin to rev-vdW-DF2, so their agreement shows little. RPBE has no dispersion, so it binds large fragments too weakly, to the slab and to each other. A star marks what is adsorbed. Energies are electronic, with no zero-point energy unless they say so. PET-MAD ran with D3 dispersion. The slab is Nb27Si60, with its lowest 45 atoms held, in a cell of 1.53 nm² by 25 Å, with a dipole correction. Its k-mesh is 2×2 shifted for structures and 3×3 shifted for energies, which are extrapolated from a Gaussian smearing of 0.2 eV. Each energy had a search for lower electronic states. rev-vdW-DF2's also tested for a magnet, and the other methods have spin only where it found one. In a bond or a structure the slab's atoms are marked (s) and the layer's (l), and z is from the slab's highest atom under the layer alone. Atoms count as bonded within 1.22 times the sum of their covalent radii plus 0.1 Å, and hollows of different stacking aren't told apart. Wavenumbers are with the slab held still, so by the reduced mass the stretch of a bond to one of its atoms is too low, by up to about half where that atom is much the lighter. The layer is held still too, so the stretch of a heavy atom's bond to one of its light atoms can be several times too low. The layer's copies are spectators, and whatever the equation names is added to them. Every structure has that same count, which stay whole on the slab but are arranged anew, and its energy is taken against the layer alone, as its own search arranged it, which needn't be the lowest way. What is added can squeeze the spectators into the rest of a small cell, which can cost more than on a wide face at this coverage. Only a metal atom that is added, bare or in a complex, may bond to spectators, and not if one of its ligands is their like. Any other bond to one counts as another species, and so as another step. Whether such a layer would form, or last at a process's temperature, isn't tested here. Each reactant and product is at its lowest found, in a cell of its own with the whole layer. But SiH2I2* was sought by landing the free molecule, so a lower form may lie behind a barrier. A path may pass through such a form, and the values still count from the given one.", "the_layer_alone_in_rev-vdW-DF2": {"copies_by_their_bonds": {"C to 1 Si": 6, "C to 1 Nb and 1 Si; H to 1 Nb": 5, "C to 1 Nb": 1}, "it_rebuilds_the_face": "It moves atoms of the slab by up to about 1.5 Å."}, "search": "The learned potential PET-MAD began 18 scans and 40 guesses with the bonds half made, tried tops in 80 further arrangements of the spectators, and refined the lowest. DFT tried 3 of its lowest paths, and a lower one may exist. Moves between sites, of the spectators too, are taken to be faster than the step.", "known_errors": ["Against 15 barriers of small molecules on Ru, Rh, Ir and NiAl, derived from measurements (three are those of functionals that match molecular beams, one of them RPBE), the mean absolute error was 0.41 eV (46% of the mean size) in rev-vdW-DF2, 0.50 (55%) in r²SCAN+rVV10, 0.35 (39%) in optB88-vdW and 0.16 (18%) in RPBE. On average rev-vdW-DF2 put the 7 from the gas 0.56 eV (77%) too low, the 5 splittings on the surface 0.29 eV (31%) too low and the 3 recombinations 0.28 eV (22%) too high. In rev-vdW-DF2, 29 differences between them of over 0.2 eV (0.87 on average) were 58% off, and 86% had the right sign. So rev-vdW-DF2 missed our pass mark (0.2 eV and 25%, with differences under 50% off and 85% right in sign). RPBE met it. Trends between faces are barely tested. No measured case had a halogen, a precursor or a large ligand, or was on Mo or a silicide.", "That check is of clean faces. Among spectators only two values were checked, water's binding among O on Ru and CO's barrier to burning among O on Rh (with 0.44 of a layer, against the measured 0.5), and the mean absolute error was 0.18 eV (20% of the mean size) in rev-vdW-DF2, 0.33 (37%) in r²SCAN+rVV10, 0.18 (21%) in optB88-vdW and 0.27 (30%) in RPBE. These are too few for a pass.", "A lower arrangement may exist. A fragment that is no step's reactant has seldom had such a start.", "Of 161 random states and tops on covered faces, a search twice as long from another seed found one lower by over 0.1 eV for 29 (18%), by 1.12 eV at most, and only a higher one for 25. It found one for 1 of the 2 that had none.", "In 14 random cases with no spin in the narrower cells, VASP's r²SCAN+rVV10 gave the saddles' heights over their two ends within 0.008 eV of this program's on average (1.0% of their mean size), and 0.04 eV at worst."], "outcome": "The top is a saddle that was converged on DFT's forces, with a negative curvature along its mode. DFT relaxations from its two sides gave the structures before and after it. Those could stop at 0.05 eV/Å, so either may be a shelf and no true minimum. The I–Si distance is already 3.20 Å in the minimum before this saddle, which is past what counts as a bond. ", "top_above_the_reactants_eV": {"covered": {"r²SCAN+rVV10": 0.88, "optB88-vdW": 0.93, "RPBE": 2.14}, "clean": {"rev-vdW-DF2": 0.02, "r²SCAN+rVV10": 0.0, "optB88-vdW": 0.02, "RPBE": 0.06}}, "top_above_the_free_molecule_eV": {"covered": {"r²SCAN+rVV10": 0.5, "optB88-vdW": 0.35, "RPBE": 2.32, "signs": "agree"}, "clean": {"rev-vdW-DF2": -1.55, "r²SCAN+rVV10": -1.6, "optB88-vdW": -1.48, "RPBE": -0.3}}, "top_above_the_products_eV": {"covered": {"r²SCAN+rVV10": 1.64, "optB88-vdW": 1.53, "RPBE": 1.95}, "clean": {"rev-vdW-DF2": 0.84, "optB88-vdW": 0.71, "RPBE": 0.87}}, "reaction_energy_eV": {"covered": {"rev-vdW-DF2": -0.84, "r²SCAN+rVV10": -0.76, "optB88-vdW": -0.6, "RPBE": 0.19, "range": "1.03 eV, 172% of their mean size (0.24 eV without RPBE)", "signs": "differ, but only by RPBE's"}, "clean": {"rev-vdW-DF2": -0.83, "r²SCAN+rVV10": -0.85, "optB88-vdW": -0.69, "RPBE": -0.81}}, "rise_of_the_top_from_the_clean_face_eV": {"r²SCAN+rVV10": 2.1, "optB88-vdW": 1.83, "RPBE": 2.62, "signs": "agree"}, "rates": {"about": "By transition-state theory, at kT/h over the highest in free energy of the top and the two sides, with no tunnelling, diffusion or count of equivalent paths. Where two fragments meet, a constant is per site, and is to be multiplied by both coverages. The adsorbate's atoms vibrate harmonically on a rigid slab, with imaginary modes and those under 50 cm⁻¹ raised to that, which understates the entropy of what is loosely bound. They leave out the layer's own vibrations and the entropy of its arrangements.", "°C": [200, 300, 400], "forward": {"rev-vdW-DF2_zero_point_change_to_the_top_eV": -0.01, "rev-vdW-DF2_prefactor_over_the_top_at_300_°C_per_s": "3.5e+11", "log10_rate_constant_per_s": {"rev-vdW-DF2": [2.5, 4.1, 5.2], "r²SCAN+rVV10": [2.2, 3.8, 5.0], "optB88-vdW": [3.5, 4.7], "RPBE": [-11.1, -7.2, -4.4], "range_without_RPBE": [0.8, 0.6, 0.5]}}, "backward": {"rev-vdW-DF2_zero_point_change_to_the_top_eV": -0.02, "rev-vdW-DF2_prefactor_over_the_top_at_300_°C_per_s": "3.0e+12", "log10_rate_constant_per_s": {"rev-vdW-DF2": [-5.5, -2.3, -0.1], "r²SCAN+rVV10": [-4.8, -1.8, 0.4], "optB88-vdW": [-3.6, -0.7, 1.2], "RPBE": [-8.1, -4.4, -1.9], "range": [4.5, 3.7, 3.1], "range_without_RPBE": [1.9, 1.6, 1.3]}}, "from_the_gas": {"about": "Of an ideal gas that is trapped at every collision, and then either leaves or takes this step, on 15 sites a nm². It assumes a free way to where the path begins, which may be a ready hole in the layer, so the real chance may be orders of magnitude lower.", "collisions_per_site_and_s_at_10_Pa": [4800.0, 4400.0, 4000.0], "log10_chance_per_collision_if_the_way_in_is_free": {"rev-vdW-DF2": [-10.9, -9.9, -9.1], "r²SCAN+rVV10": [-11.3, -10.2, -9.3], "optB88-vdW": [-9.7, -8.9, -8.2], "RPBE": [-30.7, -26.2, -23.0], "range": [21.0, 17.3, 14.8], "range_without_RPBE": [1.6, 1.3, 1.1]}}}, "in_rev-vdW-DF2": {"apart": {"SiH2I2*": "it lies clear of the slab", "I*": "I to 1 Nb", "SiH2I*": "Si to 2 Nb and 2 Si; H to 1 Nb"}, "along_the_path": {"before": {"eV_against_the_top_on_the_structures_mesh": -0.05, "parting_I1–Si2_Å": 3.2, "bonded": "I to 2 Nb and 2 Si; Si to 1 Si"}, "top": {"eV_against_the_top_on_the_structures_mesh": 0.0, "parting_I1–Si2_Å": 3.29, "bonded": "I to 2 Nb and 1 Si; Si to 1 Si"}, "after": {"eV_against_the_top_on_the_structures_mesh": -0.47, "parting_I1–Si2_Å": 3.66, "bonded": "I to 2 Nb and 1 Si; Si to 1 Nb and 1 Si"}}, "at_the_top": {"bonds_to_the_slab_Å": {"I1–Nb(s)": [2.93, 3.0], "I1–Si(s)": [2.93], "Si2–Si(s)": [2.54]}, "own_bonds_Å": {"Si2–H3": 1.48, "Si2–H4": 1.5, "Si2–I5": 2.55}, "bader_charge_e": -0.55, "bader_charges_e": {"I1": -0.35, "Si2": 1.57, "H3": -0.64, "H4": -0.64, "I5": -0.5}, "work_function_eV": {"the_layer_alone": 3.68, "with_it": 4.19}, "wavenumbers_cm-1": "13 34 54 87 104 119 146 168 301 430 699 781 859 2100 2223", "to_the_nearest_spectators_Å": ["Si2–H(l) 2.68", "I1–H(l) 2.69", "I1–H(l) 2.71"], "structure_Å": "I1 0.00 0.00 0.76; Si2 2.77 1.64 1.43; H3 1.52 2.10 2.06; H4 3.18 0.34 2.05; I5 4.22 3.28 2.75; Nb(s) -0.19 1.35 -1.92; Nb(s) 1.17 -1.44 -1.50; Si(s) 2.23 0.88 -0.93; H(l) 4.70 0.31 0.14; H(l) -0.98 -2.24 1.90; H(l) -0.23 2.69 0.97"}}, "notes": ["SiH2I2* is bound differently on the clean face (I to 2 Nb and 1 Si; Si to 1 Si; I to 1 Nb), so the two faces' values are of unlike states.", "In RPBE the reactant lies above the free molecule at this structure, so barriers and rates from that state mean little there."], "doubts": ["The barrier to getting through the layer from the gas has no estimate here, and may be what limits this step.", "Some of these results are doubtful; see the notes after them."], "notes_on_the_results": {"doubts": ["SiH2I2*, with the layer, moves an atom of the slab by about 1.44 Å, so it doesn't simply lie on the face as that was cut.", "In rev-vdW-DF2 1 of 5 starts of SiH2I2* didn't stay as they were. The lowest of those became SiH2I* + I*, 0.80 eV above the given state, which may be short-lived.", "On PET-MAD 14 of 112 starts of SiH2I2* broke up, so it may split where it reaches the slab, as most of those starts put it in a ready hole in the layer. Its state is only the lowest that stayed whole.", "In rev-vdW-DF2 3 of 5 starts of SiH2I2* on the clean face didn't stay as they were. The lowest of those became SiHI* + H* + I*, 0.62 eV below the given state, which may be short-lived.", "On PET-MAD 29 of 112 starts of SiH2I2* on the clean face broke up, so it may split as it lands. Its state is only the lowest that stayed whole.", "I*, with the layer, moves an atom of the slab by about 2.05 Å, so it doesn't simply lie on the face as that was cut.", "SiH2I*, with the layer, moves an atom of the slab by about 1.53 Å, so it doesn't simply lie on the face as that was cut.", "In rev-vdW-DF2 1 of 6 starts of SiH2I* didn't stay as they were. The lowest of those became SiI* + 2 H*, 0.33 eV below the given state, which may be short-lived.", "SiH2I* on the clean face is 0.26 eV higher in rev-vdW-DF2 in the lowest pose found with no bond past the usual limit.", "On a rigid slab the saddle has no imaginary mode, so its lowest one is left out of the rates.", "The top, with the layer, moves an atom of the slab by about 1.62 Å, so it doesn't simply lie on the face as that was cut."]}, "run_times": ["a search for a fragment's layers with the learned potential PET-MAD (167 atoms): 6,294 s on 16 vCPUs (AMD EPYC).", "anneals by molecular dynamics, and relaxations with a learned potential, and not DFT (135 atoms): 96 s on one shared H100.", "relaxations with a learned potential, and not DFT (135 atoms): 2 s on one shared H100.", "rev-vdW-DF2 relaxation of a slab in our DFT code, 5 runs (135 atoms): 147 to 368 s each on 16 vCPUs (AMD EPYC, Intel Xeon).", "rev-vdW-DF2 single point on a slab in our DFT code, with a search for lower electronic states, 3 runs (135 to 140 atoms): 59 to 638 s each on 16 vCPUs (AMD EPYC, Intel Xeon).", "a search for a fragment's poses with the learned potential PET-MAD (92 atoms): 843 s on 16 vCPUs (AMD EPYC).", "a search for a step's saddles with the learned potential PET-MAD, 2 runs (92 to 140 atoms): 706 to 5,205 s each on 16 vCPUs (AMD EPYC, Intel Xeon).", "a search for a fragment's poses among spectators with the learned potential PET-MAD (140 atoms): 1,716 s on 16 vCPUs (AMD EPYC).", "rev-vdW-DF2 search for a saddle and its ends in our DFT code, with the learned potential PET-MAD choosing the steps, 3 runs (140 atoms): 917 to 2,732 s each on 16 vCPUs (Intel Xeon).", "r²SCAN+rVV10 single point on a slab in our DFT code, with a search for lower electronic states, 2 runs (135 to 140 atoms): 246 to 297 s each on 16 vCPUs (AMD EPYC, Intel Xeon).", "optB88-vdW single point on a slab in our DFT code, with a search for lower electronic states, 2 runs (135 to 140 atoms): 78 to 86 s each on 16 vCPUs (AMD EPYC, Intel Xeon).", "RPBE single point on a slab in our DFT code, with a search for lower electronic states, 2 runs (135 to 140 atoms): 53 to 64 s each on 16 vCPUs (AMD EPYC).", "rev-vdW-DF2 force constants of an adsorbate by finite differences in our DFT code (140 atoms): 1,273 s on 16 vCPUs (Intel Xeon)."]}